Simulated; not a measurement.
{"formula": "Au2PdAl", "space_group": "P4/mmm", "property": "Mössbauer parameters", "of": {"nucleus": "197Au"}, "method": {"name": "r²SCAN", "program": "dft", "known_error": "Those of linear gold(I) were 11 to 38% too small, and those of square-planar gold(III) up to 1.9 mm/s off, most of all where the measured one is near zero."}, "notes": ["Spin–orbit coupling is left out, which can move the gradients at and beside Au. In our tests it moved some heavy elements' by next to nothing, and Bi's in Bi₂Se₃ by over half."], "structure": {"cell": {"a": 3.997, "c": 3.982}, "sites": [["Au", "2e", 0, 0.5, 0.5], ["Pd", "1a", 0, 0, 0], ["Al", "1c", 0.5, 0.5, 0]], "relaxed_in": "r²SCAN", "starting_structure": "a calculated one from the Alexandria database"}, "values": {"sites": {"Au": {"isomer_shift_mm_per_s": null, "quadrupole_splitting_mm_per_s": -1.39, "Vzz_1e21_V_per_m2": -13.1, "asymmetry": 0.2, "Vzz_axis": "at right angles to c"}}}, "ground_state": {"method": "r²SCAN", "program": "dft", "energy_above_hull_meV_per_atom": 76, "magnetic_order": "none"}, "notes_on_the_results": {"notes": ["The parameters are for atoms at rest. Velocities are for the γ ray of 77.3 keV. The splitting has the sign of eQVzz, for the ground level's tabulated quadrupole moment Q of +547 mb (Stone, IAEA, INDC(NDS)-0833, 2021).", "At Au the isomer shift comes out as +1.06 mm/s.", "By Löwdin's projections in the DFT code, Au's d orbitals hold 9.66 electrons, and dxy + dx²−y² − (dxz + dyz)/2 − dz² is −0.04, with z along the axis of Vzz. These counts move charge from anions to cations, so they compare only between sites with like neighbours, and to about 0.03 electron. A positive imbalance makes Vzz more positive, but uneven p orbitals, which aren't counted, often outweigh it.", "The isomer shift is against a source in Pt, from the density at the nucleus by a straight line that is fitted to the measured shifts of 12 sites. It misses those by nearly a fifth of their range, so the shift isn't given as a value.", "The remaining notes are on the crystal's structure and ground state.", "Another structure of this formula, one from Alexandria in space group Fmmm, lies 38 meV per atom below the crystal."]}, "run_times": {"this_property": ["r²SCAN single point with electric field gradients (4 atoms, 15,200 k-points): 87 s on 4 vCPUs (Intel Xeon).", "r²SCAN single point with electric field gradients on a coarser k-mesh as a check (4 atoms, 6,300 k-points): 26 s on 4 vCPUs (Intel Xeon).", "r²SCAN single point (4 atoms, 3,168 k-points): 24 s on 4 vCPUs (Intel Xeon).", "Together these used 9.1 vCPU-minutes."]}}